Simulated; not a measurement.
{"material": "amorphous Si₃₁Al₂₉B₂₇Zr₁₃ oxide", "family": "silicate glasses and oxynitrides", "design": {"base": "Si", "second": "Al", "second_percent": 29, "third": "B", "third_percent": 27, "fourth": "Zr", "fourth_percent": 13, "nitrogen": 0}, "nominal_atomic_percent": {"Al": 10.66, "B": 9.93, "O": 63.24, "Si": 11.4, "Zr": 4.78}, "method": "One cell of this glass, which learned potentials quenched from the melt and DFT then relaxed. One cell's values scatter about the glass's. Springs kept the hot anions from pairing. So fast a quench leaves more disorder than a real glass has, and the composition may really crystallise or unmix. VASP then calculated the cells in r²SCAN+rVV10 at one k-point, without spin. A cell counts as relaxed if no force is over 0.15 eV/Å. A learned potential proposes how the ions follow a strain or a field, and directions in which it slides are pinned. That can leave one cell's modulus a fifth too high. The moduli are Voigt's averages, an upper bound. Neighbours are counted within 1.32 times the cation's usual distance to its three nearest anions, and their means are over the cations. The mean bond length averages each kind of bond's median. The formation energy is from the elements' crystals and molecules, whose runs had their own cutoff and k-meshes, with no correction. The electrons' responses are plain r²SCAN's. The spectrum is of independent electrons on a finer mesh, with the empty bands raised by HSE06's shift. Tauc's line is fitted where α is 30,000 to 200,000 per cm, and no gap is given where it ends well below the cells' lowest transitions. The index is at 633 nm, from ε∞ in a finite field, with that spectrum's dispersion.", "check_against_measurements": {"summary": "Against measurements on dense films and bulk glasses of oxides and oxynitrides, this method's mean error, and its root-mean-square error in a change, were: density 1% low and 5% (45 cases); Young's modulus 18% low and 21% (29 cases); index 1% high and 3% (34 cases); dielectric constant κ 3% low and 37% (76 cases); Tauc gap 13% low and 23% (31 cases, and 1 with no value). Over amorphous materials of all sorts, they were 1% high and 2% for 50 bond lengths, and 1% high and 13% for 53 coordination numbers. No formation energy or thermal conductivity was compared.", "properties": {"density": {"bar": "met", "least_change_taken_as_resolved": "12%"}, "Young's modulus": {"bar": "missed, with an error in a change of 21% (23% among films), against a bar of 11% and 64% for predicting no change", "least_change_taken_as_resolved": "26%"}, "refractive index": {"bar": "missed, with an error in a change of 4.1% among films, against a bar of 3.5% and 19% for predicting no change", "least_change_taken_as_resolved": "7%"}, "dielectric constant κ": {"bar": "missed, with an error in a change of 37% (45% among films), against a bar of 15% and 90% for predicting no change", "least_change_taken_as_resolved": "57%"}, "Tauc gap": {"bar": "missed, with an error in a change of 23%, against a bar of 9% and 39% for predicting no change", "least_change_taken_as_resolved": "26%"}, "mean bond length": {"bar": "missed, with an error in a change of 2.7% among films, against a bar of 2% and 22% for predicting no change", "least_change_taken_as_resolved": "4%"}, "mean coordination number": {"bar": "missed, with an error in a change of 13% (15% among films), against a bar of 10% and 69% for predicting no change", "least_change_taken_as_resolved": "17%"}}}, "atoms_in_the_cell": {"Al": 11, "B": 9, "O": 62, "Si": 11, "Zr": 5}, "density_g_per_cm3": 2.617, "youngs_modulus_gpa": 63.814, "mean_coordination": 4.056, "mean_bond_length_angstrom": 1.717, "formation_energy_ev_per_atom": -3.018, "static_dielectric_constant": 5.637, "refractive_index": 1.576, "tauc_gap_ev": 5.945, "bulk_modulus_gpa": 50.296, "shear_modulus_gpa": 24.762, "electronic_dielectric_constant": 2.446, "hse06_gap_between_levels_at_gamma_ev": 5.802, "failures": [], "structure_from_the_learned_potential": {"cubic_cell_side_angstrom": 11.118, "positions_angstrom": {"Al": [[5.733, 10.928, 7.774], [3.771, 1.595, 2.503], [7.332, 2.323, 9.035], [2.875, 5.326, 10.277], [3.198, 10.362, 9.234], [6.787, 10.134, 4.036], [0.83, 6.385, 2.762], [10.796, 2.072, 2.167], [10.128, 9.491, 6.396], [5.085, 0.731, 10.719], [8.128, 0.909, 6.387]], "B": [[0.942, 8.469, 4.617], [0.845, 3.275, 10.894], [2.878, 10.417, 1.035], [9.249, 9.763, 2.257], [6.359, 3.653, 5.045], [2.4, 6.21, 7.628], [1.936, 3.764, 2.091], [4.622, 6.446, 3.056], [6.446, 7.117, 10.773]], "O": [[2.298, 9.183, 1.232], [2.592, 6.92, 10.942], [0.981, 3.039, 1.218], [6.373, 10.859, 0.212], [10.311, 10.991, 9.778], [4.196, 4.382, 10.929], [1.091, 6.249, 7.915], [3.932, 8.534, 5.148], [2.818, 6.464, 6.348], [9.718, 5.297, 0.967], [6.251, 6.265, 9.767], [10.437, 5.884, 3.399], [7.034, 1.002, 7.832], [4.817, 0.192, 6.349], [10.835, 9.129, 7.959], [7.562, 3.78, 8.172], [1.419, 9.808, 4.302], [3.408, 10.829, 10.991], [5.349, 6.934, 6.782], [4.58, 1.921, 0.928], [5.686, 2.71, 5.807], [9.704, 6.814, 9.491], [9.023, 9.067, 1.09], [5.608, 8.233, 10.844], [3.625, 8.793, 8.729], [3.079, 11.076, 2.203], [8.908, 2.426, 6.338], [4.613, 1.086, 3.898], [1.597, 7.594, 3.805], [0.422, 7.346, 1.266], [5.538, 9.619, 2.85], [9.528, 5.035, 6.936], [6.399, 9.219, 7.841], [5.484, 5.826, 2.218], [5.858, 2.354, 10.085], [2.824, 2.992, 2.704], [7.348, 4.395, 5.577], [8.513, 10.322, 6.724], [8.047, 10.171, 2.817], [6.951, 0.584, 4.956], [0.658, 8.812, 10.337], [1.821, 5.077, 2.252], [3.366, 5.922, 8.617], [0.084, 2.383, 10.224], [9.822, 3.328, 2.795], [1.506, 4.279, 10.341], [11.106, 8.231, 5.521], [10.445, 9.894, 2.858], [6.023, 3.687, 3.716], [6.903, 8.893, 5.212], [1.611, 10.804, 8.83], [7.962, 5.235, 2.848], [4.659, 0.216, 9.06], [7.508, 7.206, 0.527], [4.565, 6.094, 4.378], [0.512, 1.104, 3.343], [6.487, 3.769, 1.129], [8.788, 7.946, 6.818], [10.052, 1.027, 1.018], [10.436, 10.889, 5.356], [3.905, 7.469, 2.53], [8.623, 1.847, 10.034]], "Si": [[10.006, 1.284, 10.548], [8.367, 3.902, 6.791], [7.538, 8.957, 6.672], [6.535, 4.629, 2.504], [5.266, 3.292, 0.194], [0.111, 10.833, 3.973], [4.194, 7.007, 5.668], [5.392, 1.213, 5.268], [1.562, 8.012, 0.297], [0.298, 9.975, 9.204], [9.515, 4.871, 2.551]], "Zr": [[10.288, 6.69, 7.621], [4.998, 7.442, 8.652], [9.591, 7.097, 0.26], [6.769, 9.272, 1.151], [3.414, 9.132, 3.386]]}}, "structure_relaxed_by_dft": {"cubic_cell_side_angstrom": 11.092, "positions_angstrom": {"Al": [[5.73, 10.883, 7.765], [3.764, 1.597, 2.505], [7.299, 2.316, 9.007], [2.865, 5.312, 10.261], [3.186, 10.331, 9.196], [6.782, 10.124, 4.009], [0.83, 6.382, 2.758], [10.771, 2.074, 2.185], [10.093, 9.461, 6.378], [5.054, 0.729, 10.688], [8.115, 0.905, 6.362]], "B": [[0.961, 8.444, 4.626], [0.826, 3.273, 10.882], [2.856, 10.404, 1.028], [9.26, 9.748, 2.238], [6.334, 3.64, 5.03], [2.404, 6.201, 7.615], [1.94, 3.768, 2.093], [4.602, 6.431, 3.034], [6.416, 7.084, 10.769]], "O": [[2.281, 9.169, 1.237], [2.59, 6.907, 10.919], [0.973, 3.034, 1.231], [6.359, 10.848, 0.197], [10.285, 10.961, 9.785], [4.172, 4.362, 10.916], [1.093, 6.24, 7.911], [3.936, 8.527, 5.126], [2.82, 6.472, 6.339], [9.699, 5.261, 0.972], [6.207, 6.209, 9.779], [10.411, 5.888, 3.401], [7.018, 0.996, 7.805], [4.817, 0.16, 6.338], [10.784, 9.11, 7.948], [7.548, 3.773, 8.153], [1.436, 9.79, 4.314], [3.383, 10.81, 10.952], [5.36, 6.92, 6.758], [4.574, 1.911, 0.934], [5.648, 2.702, 5.796], [9.665, 6.818, 9.464], [9.027, 9.062, 1.062], [5.597, 8.223, 10.807], [3.614, 8.762, 8.689], [3.054, 11.071, 2.192], [8.898, 2.419, 6.319], [4.598, 1.053, 3.892], [1.608, 7.574, 3.803], [0.414, 7.332, 1.265], [5.541, 9.619, 2.819], [9.522, 5.024, 6.912], [6.394, 9.184, 7.834], [5.455, 5.793, 2.196], [5.822, 2.347, 10.043], [2.833, 3.002, 2.71], [7.325, 4.386, 5.562], [8.481, 10.29, 6.699], [8.061, 10.141, 2.818], [6.942, 0.592, 4.939], [0.677, 8.8, 10.302], [1.82, 5.083, 2.236], [3.368, 5.899, 8.604], [0.049, 2.387, 10.216], [9.799, 3.321, 2.837], [1.492, 4.275, 10.328], [0.007, 8.205, 5.533], [10.462, 9.87, 2.837], [6.007, 3.66, 3.695], [6.867, 8.881, 5.183], [1.605, 10.785, 8.781], [7.937, 5.23, 2.846], [4.647, 0.207, 9.033], [7.481, 7.18, 0.554], [4.546, 6.078, 4.359], [0.536, 1.11, 3.345], [6.49, 3.75, 1.11], [8.764, 7.915, 6.773], [10.002, 1.036, 1.045], [10.405, 10.857, 5.337], [3.905, 7.469, 2.504], [8.571, 1.823, 10.02]], "Si": [[9.957, 1.28, 10.544], [8.353, 3.898, 6.769], [7.507, 8.92, 6.641], [6.518, 4.611, 2.486], [5.254, 3.28, 0.189], [0.133, 10.808, 3.967], [4.196, 6.999, 5.649], [5.376, 1.199, 5.264], [1.557, 7.996, 0.299], [0.295, 9.958, 9.181], [9.492, 4.86, 2.566]], "Zr": [[10.274, 6.684, 7.593], [4.993, 7.41, 8.638], [9.554, 7.064, 0.264], [6.778, 9.265, 1.132], [3.421, 9.135, 3.367]]}}, "run_times": ["melt and quench on the learned potential PET-MAD-S 1.6 (with VASP's single points, to correct its pressure), 6 runs (98 to 100 atoms): 4,169 to 6,624 s each on 4 vCPUs (AMD EPYC, Intel Xeon).", "r²SCAN+rVV10 relaxation in VASP, 6 runs (98 to 100 atoms): 233 to 608 s each on 16 vCPUs (AMD EPYC, Intel Xeon).", "r²SCAN response to a field in VASP, 4 runs (98 atoms): 1,088 to 1,870 s each on 16 vCPUs (AMD EPYC).", "r²SCAN+rVV10 force constants in VASP, 4 runs (98 atoms): 635 to 759 s each on 16 vCPUs (AMD EPYC, Intel Xeon).", "r²SCAN+rVV10 elastic constants in VASP, 6 runs (98 to 100 atoms): 600 to 1,541 s each on 16 vCPUs (AMD EPYC, Intel Xeon).", "HSE06 levels in VASP, 4 runs (98 atoms): 129 to 199 s each on 16 vCPUs (AMD EPYC, Intel Xeon).", "r²SCAN optical spectrum in VASP, 4 runs (98 atoms): 564 to 701 s each on 16 vCPUs (AMD EPYC).", "r²SCAN response to a field in VASP (again, by damped steps, as the Born charges had missed their sum rule), 3 runs (98 atoms): 1,494 to 2,718 s each on 16 vCPUs (AMD EPYC, Intel Xeon)."]}